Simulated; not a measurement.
{"formula": "C24H26N2O14Zn2", "space_group": "P-1", "property": "refractive index and optical absorption", "method": {"name": "r²SCAN+rVV10 by independent particles, moved to HSE06's gap, without excitons, local fields, phonons or spin–orbit coupling", "program": "dft", "known_error": "In our tests on 54 crystals with direct gaps over 1.2 eV, it missed the refractive index measured below the gap by 3% on average, while Abbe numbers were about a quarter too high, and absorption near the edge was often only half the measured."}, "notes": ["Local fields would lower the index and the absorption most for light polarised perpendicular to its layers. In our tests on four layered semiconductors, that index less the one within the layers was 0.2 to 0.6 too high, so a large birefringence may be half the real one, and a small one many times too small or of the wrong sign.", "The onsets share the error of HSE06's gap. In our tests on 150 semiconductors to which it gave 1 to 4 eV, HSE06 missed the measured gap by 0.3 eV on average, and was up to about 1 eV too narrow in ionic ones.", "Coordinates of k are in the reciprocal axes of the conventional cell.", "The remaining notes are on the crystal's structure and ground state.", "The gap in r²SCAN+rVV10 is typically 20 to 30% too narrow, by our tests."], "caution": "Some of these results are doubtful; see the notes after them.", "structure": {"cell": {"a": 7.607, "b": 8.282, "c": 10.552, "alpha": 107.93, "beta": 95.73, "gamma": 92.64}, "sites": [["N", "2i", 0.0819, 0.0972, 0.281], ["H", "2i", 0.0599, 1.0087, 0.604], ["H", "2i", 0.1171, 0.7355, 0.4438], ["H", "2i", 0.1209, 0.3817, 0.8656], ["H", "2i", 0.1587, 0.5115, 0.3183], ["H", "2i", 0.1935, 0.2114, 0.8783], ["H", "2i", 0.212, 0.2282, 0.1747], ["H", "2i", 0.2461, 0.7833, 0.7548], ["H", "2i", 0.2979, 0.0339, 0.9716], ["H", "2i", 0.3009, 0.2399, 0.6538], ["H", "2i", 0.3789, 0.1013, 0.5125], ["H", "2i", 0.4201, 0.1033, 0.8852], ["H", "2i", 0.4363, 0.7917, 0.6246], ["H", "2i", 0.4509, 0.7811, 0.8498], ["Zn", "2i", 0.1364, 0.8558, 0.1774], ["C", "2i", 0.0096, 0.8894, 0.6143], ["C", "2i", 0.017, 0.4163, 0.4538], ["C", "2i", 0.0424, 0.7352, 0.5258], ["C", "2i", 0.1073, 0.4014, 0.342], ["C", "2i", 0.1388, 0.2416, 0.26], ["C", "2i", 0.2264, 0.7119, 0.9299], ["C", "2i", 0.3206, 0.7118, 0.8107], ["C", "2i", 0.4154, 0.2172, 0.5977], ["C", "2i", 0.4209, 0.5277, 0.6175], ["C", "2i", 0.4402, 0.8293, 0.3123], ["C", "2i", 0.4611, 0.6627, 0.5697], ["C", "2i", 0.4605, 0.3631, 0.5479], ["O", "2i", 0.1003, 0.2562, 0.8264], ["O", "2i", 0.1749, 0.5831, 0.9547], ["O", "2i", 0.2075, 0.8638, 0.0067], ["O", "2i", 0.2833, 0.7575, 0.2954], ["O", "2i", 0.343, 0.1387, 0.9562], ["O", "2i", 0.3385, 0.5441, 0.73], ["O", "2i", 0.4779, 0.9411, 0.2603]], "relaxed_in": "r²SCAN+rVV10", "starting_structure": "a measured one from the Crystallography Open Database"}, "values": {"refractive_index_at_long_wavelengths": 1.73, "electronic_permittivity": 3.0, "refractive_index_at_589_nm": 1.78, "refractive_index_at_589_nm_by_polarisation": {"at 39° from a": 1.57, "at 35° from c": 1.87, "at 11° from b": 1.9}, "birefringence_at_long_wavelengths": 0.286, "birefringence_at_589_nm": 0.326, "abbe_number": null, "onset_of_direct_absorption_at_1_per_μm_eV": 2.46, "onset_above_band_gap_eV": 0.05, "onset_of_direct_absorption_at_10_per_μm_eV": 4.14, "direct_absorption_at_589_nm_per_μm": 0, "efficiency_of_an_ideal_solar_cell_0.5_μm_thick_by_direct_absorption_percent": 2.5}, "ground_state": {"method": "r²SCAN+rVV10", "program": "dft", "energy_above_hull_meV_per_atom": 169, "magnetic_order": "none"}, "notes_on_the_results": {"notes": ["Every transition is moved up by 0.79 eV, which makes the least direct gap 2.46 eV, as in HSE06. The band gap in HSE06 is 2.42 eV, and without phonons nothing is absorbed between the two.", "The transition across r²SCAN+rVV10's least direct gap, at the zone-boundary point k = (0.5, 0.5, −0.5), is forbidden or nearly so: its Kane energy 2|p|²/m is under 0.01 eV. The first transition at that point whose mean Kane energy is 1 eV or more lies 2.23 eV higher.", "Some polarisation reaches 1 per μm at 2.46 eV, but from 2.56 to 3.40 eV none does, and only at 4.12 eV do they all. The first polarisation lies at 37° from a and the last at 37° from a, 59° apart. In between, the strongest absorption falls back to 0.00 per μm, at 2.68 eV.", "Up to 9 eV, the mean ε₂, smoothed by 0.1 eV, has 5 peaks, of which the lowest in energy and the most prominent are 3.1 at 4.8 eV, 2.0 at 5.7 eV, 2.1 at 6.6 eV and 2.2 at 7.7 eV.", "The mean index doesn't rise from 656 nm to 486, where it is 1.77 and 1.73, so it has no Abbe number.", "Sunlight (AM1.5G) offers 7.3 mA/cm² above the band gap of 2.42 eV, of which a film 500 nm thick on a mirror, with no reflection at its front, absorbs 1.3. With only the radiative loss of a perfect absorber with that gap, a film's efficiency would be 2.5%.", "A weaker band lies below the main absorption, and the onset at 1 per μm may be either's."]}, "run_times": {"this_property": ["HSE06 single point with band energies (68 atoms, 18 k-points, bands at 6 k-points): 36 s on 32 vCPUs (AMD EPYC).", "r²SCAN+rVV10 single point with independent-particle optics (68 atoms, 36 k-points, 277 bands, k·p interpolation between the k-points): 53 s on 16 vCPUs (AMD EPYC).", "r²SCAN+rVV10 single point with independent-particle optics (68 atoms, 36 k-points, 1 k-point for the optics, 87 empty bands): 51 s on 16 vCPUs (Intel Xeon).", "Together these used 47 vCPU-minutes."]}}